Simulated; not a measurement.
{"step": "RuCl(CO)3* → Ru(CO)3* + Cl*", "face": "RuAl(110)", "about": "Part of a network of reactions for the thermal atomic layer deposition of RuAl on itself. The slab was cut from the crystal at rev-vdW-DF2's lattice (a = 2.993 Å), and is 6.3 Å thick, with its lowest 50% of atoms held and Al and Ru outermost. In rev-vdW-DF2 its surface energy is 42% above that of the lowest face that was tried, (100), at chemical potentials midway between those of the film's equilibria with its two neighbouring solids. In rev-vdW-DF2's tests of this slab with Cl, CO and an adatom, a finer k-mesh than the energies' moved an energy of adsorption by up to 0.007 eV (0.4%), a wider cell (where the site was the same) by 0.01 eV (0.6%), and more held layers by 0.05 eV (2.7%), where the percentages are of those energies' mean size. The clean slab has no moment in rev-vdW-DF2, but r²SCAN+rVV10 has a magnetic state that is 1 meV an atom lower, which isn't used.", "method": "Plane-wave PAW DFT in our DFT code. rev-vdW-DF2 made the structures and vibrations, from starts that learned potentials proposed, and r²SCAN+rVV10, optB88-vdW and RPBE are single points on those structures. optB88-vdW is close kin to rev-vdW-DF2, so their agreement shows little, and RPBE has no dispersion, so it binds large fragments too weakly. A star marks what is adsorbed. Each fragment is alone in its cell on a clean face, where a film that grows is crowded and rough. Energies are electronic, with no zero-point energy unless they say so. The slab is Al32Ru32, with its lowest 32 atoms held, in a cell of 1.01 nm² by 22.5 Å, with a dipole correction. Its k-mesh is 2×2 shifted for structures and 3×3 for energies, which are extrapolated from a Gaussian smearing of 0.2 eV. Each energy had a search for lower electronic states. rev-vdW-DF2's also tested for a magnet, and the other methods have spin only where it found one. Wavenumbers are with the slab held still, so by the reduced mass the stretch of a bond to one of its atoms is too low, by up to about half where that atom is much the lighter. Reactants and products are each at their lowest found, and apart, from runs that aren't among those timed here. Atoms count as bonded within 1.22 times the sum of their covalent radii plus 0.1 Å, and hollows of different stacking aren't told apart.", "search": "The learned potential PET-MAD began 18 scans and 40 guesses with the bonds half made, and refined the lowest, which it also tried at 24 other places. Another learned potential climbed from 32 copies of the lowest tops. DFT tried 3 of the lowest paths, and a lower one may exist. Moves between sites and conformers are taken to be faster than the step. One calculator jumped between all these structures, which is the likely cause of any warning on its trajectory's energy.", "known_errors": ["Against 15 barriers of small molecules on Ru, Rh, Ir and NiAl, derived from measurements (three are those of functionals that match molecular beams, one of them RPBE), the mean absolute error was 0.41 eV (46% of the mean size) in rev-vdW-DF2, 0.50 (55%) in r²SCAN+rVV10, 0.35 (39%) in optB88-vdW and 0.16 (18%) in RPBE. On average rev-vdW-DF2 put the 7 from the gas 0.56 eV (77%) too low, the 5 splittings on the surface 0.29 eV (31%) too low and the 3 recombinations 0.28 eV (22%) too high. In rev-vdW-DF2, 29 differences between them of over 0.2 eV (0.87 on average) were 58% off, and 86% had the right sign. So rev-vdW-DF2 missed our pass mark (0.2 eV and 25%, with differences under 50% off and 85% right in sign). RPBE met it. Trends between faces are barely tested. No measured case had a halogen, a precursor or a large ligand, or was on Mo or a silicide.", "In all 26 whole reactions that were checked against tabulated enthalpies (of metal halides, carbonyls and RuO₄), all four methods put the way from the gaseous precursor to the film too far uphill, by a mean 1.6 to 1.9 eV a molecule (47% to 57% of the mean size). Their spread doesn't show this error, and how it's shared among the steps is unknown.", "A random 162 steps were searched again on PET-MAD alone, about three times as hard and from another seed. In rev-vdW-DF2 its top was over 0.1 eV lower (about 14% of a typical barrier) in 24, and that much higher in 11. Only 10 of the lower ones were converged saddles that lead to the products, and those were at most 0.5 eV lower.", "As a test of the program alone, VASP made r²SCAN+rVV10 single points on the same structures for 1099 steps of smaller fragments without spin. Its barriers differed from our DFT code's by a mean 0.004 eV (0.6% of their mean size), and by at most 0.03."], "outcome": "The top is a saddle that was converged on DFT's forces, with a negative curvature along its mode. DFT relaxations from its two sides gave the structures before and after it. Those could stop at 0.05 eV/Å, so either may be a shelf and no true minimum.", "top_above_the_reactants_eV": {"rev-vdW-DF2": 0.43, "r²SCAN+rVV10": 0.61, "optB88-vdW": 0.24, "RPBE": 0.02, "range": "0.59 eV, 182% of their mean size (0.37 eV without RPBE)"}, "reaction_energy_eV": {"rev-vdW-DF2": 0.15, "r²SCAN+rVV10": 0.18, "optB88-vdW": 0.14, "RPBE": 0.04, "range": "0.14 eV, 110% of their mean size (0.04 eV without RPBE)", "signs": "agree"}, "rates": {"about": "By transition-state theory, at kT/h over the highest in free energy of the top and the two sides, with no tunnelling, diffusion or count of equivalent paths. Where two fragments meet, a constant is per site, and is to be multiplied by both coverages. The adsorbate's atoms vibrate harmonically on a rigid slab, with imaginary modes and those under 50 cm⁻¹ raised to that, which understates the entropy of what is loosely bound.", "°C": [200, 300, 400], "forward": {"rev-vdW-DF2_zero_point_change_to_the_top_eV": 0.02, "rev-vdW-DF2_prefactor_over_the_top_at_300_°C_per_s": "6.4e+13", "log10_rate_constant_per_s": {"rev-vdW-DF2": [9.0, 9.9, 10.5], "r²SCAN+rVV10": [7.1, 8.3, 9.1], "optB88-vdW": [11.0, 11.5, 11.9], "RPBE": [13.0, 13.1, 13.1], "range": [5.9, 4.8, 4.0], "range_without_RPBE": [3.9, 3.2, 2.8]}}, "backward": {"rev-vdW-DF2_zero_point_change_to_the_top_eV": 0.04, "rev-vdW-DF2_prefactor_over_the_top_at_300_°C_per_s": "2.5e+13", "log10_rate_constant_per_s": {"rev-vdW-DF2": [10.0, 10.6, 11.0], "r²SCAN+rVV10": [8.4, 9.3, 9.9], "optB88-vdW": [11.9, 12.2, 12.4], "RPBE": [12.9, 12.9, 12.9], "range": [4.5, 3.6, 3.0], "range_without_RPBE": [3.5, 2.9, 2.5]}}}, "in_rev-vdW-DF2": {"apart": {"RuCl(CO)3*": "Ru to 2 Al and 2 Ru; C to 1 Al and 2 Ru (×3); O to 1 Ru (×2); Cl to 2 Ru", "Ru(CO)3*": "Ru to 2 Al and 2 Ru; C to 1 Al and 2 Ru (×3); O to 1 Ru", "Cl*": "Cl to 1 Al and 2 Ru"}, "along_the_path": {"before": {"eV_against_the_top_on_the_structures_mesh": -0.25, "parting_Ru1–Cl8_Å": 2.5, "bonded": "Ru to 1 Al and 2 Ru; C to 1 Ru (×3); Cl to 1 Al and 1 Ru"}, "top": {"eV_against_the_top_on_the_structures_mesh": 0.0, "parting_Ru1–Cl8_Å": 3.27, "bonded": "Ru to 1 Al and 2 Ru; C to 1 Ru (×3); Cl to 1 Al and 1 Ru"}, "after": {"eV_against_the_top_on_the_structures_mesh": -0.03, "parting_Ru1–Cl8_Å": 3.7, "bonded": "Ru to 1 Al and 2 Ru; C to 1 Ru (×3); Cl to 1 Al and 2 Ru"}}, "at_the_top": {"bonds_to_the_slab_Å": {"Ru1–Al(s)": [2.42], "Ru1–Ru(s)": [2.69, 2.74], "C2–Ru(s)": [1.85], "C4–Ru(s)": [1.99], "C6–Ru(s)": [1.99], "Cl8–Al(s)": [2.4], "Cl8–Ru(s)": [2.51]}, "own_bonds_Å": {"Ru1–O3": 2.24, "C2–O3": 1.2, "Ru1–C4": 1.99, "C4–O5": 1.19, "Ru1–C6": 2.01, "C6–O7": 1.19}, "bader_charge_e": -1.8, "bader_charges_e": {"Ru1": 0.13, "C2": 0.64, "O3": -1.14, "C4": 0.68, "O5": -1.09, "C6": 0.71, "O7": -1.08, "Cl8": -0.65}, "work_function_eV": {"clean": 4.91, "with_it": 5.62}, "d_band_centre_of_the_bonded_atoms_when_clean_eV": -0.83, "largest_move_of_a_slab_atom_Å": 0.18, "wavenumbers_cm-1": "77i 46 61 80 92 116 125 169 203 210 215 232 373 385 402 412 421 432 448 468 497 1676 1746 1770", "structure_Å": "Ru1 0.00 0.00 2.06; C2 2.71 -0.22 1.78; O3 2.11 -0.08 2.81; C4 -1.94 -0.43 2.08; O5 -2.63 -0.65 3.02; C6 -0.12 2.01 2.11; O7 -0.17 2.67 3.10; Cl8 0.26 -3.26 2.00; Al(s) 0.91 -0.52 -0.12; Ru(s) -0.07 1.94 0.12; Ru(s) -1.79 -0.38 0.09; Ru(s) 3.49 -0.45 0.12; Al(s) -0.98 -2.82 -0.01; Ru(s) 1.72 -3.02 -0.03"}}, "run_times": ["a search for a fragment's poses with the learned potential PET-MAD (72 atoms): 739 s on 16 vCPUs (AMD EPYC).", "a search for a step's saddles with the learned potential PET-MAD (72 atoms): 275 s on 16 vCPUs (Intel Xeon).", "rev-vdW-DF2 search for a saddle and its ends in our DFT code, with the learned potential PET-MAD choosing the steps (72 atoms): 1,502 s on 16 vCPUs (AMD EPYC).", "rev-vdW-DF2 relaxation of a slab in our DFT code (64 atoms): 22 s on 16 vCPUs (AMD EPYC).", "rev-vdW-DF2 single point on a slab in our DFT code, with a search for lower electronic states, 3 runs (64 to 72 atoms): 40 to 566 s each on 16 vCPUs (Intel Xeon).", "r²SCAN+rVV10 single point on a slab in our DFT code, with a search for lower electronic states, 2 runs (64 to 72 atoms): 60 to 100 s each on 16 vCPUs (AMD EPYC).", "optB88-vdW single point on a slab in our DFT code, with a search for lower electronic states, 2 runs (64 to 72 atoms): 41 to 61 s each on 16 vCPUs (Intel Xeon).", "RPBE single point on a slab in our DFT code, with a search for lower electronic states, 2 runs (64 to 72 atoms): 22 to 24 s each on 16 vCPUs (AMD EPYC, Intel Xeon).", "searches for saddles and their ends with a learned potential, and not DFT (72 atoms): 27 s on one shared H100.", "rev-vdW-DF2 force constants of an adsorbate by finite differences in our DFT code, 2 runs (72 atoms): 319 to 736 s each on 16 vCPUs (Intel Xeon)."]}